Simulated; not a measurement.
{"formula": "Na3Np2NbN6", "space_group": "P-1", "property": "Bader charges", "method": {"name": "r²SCAN, with Bader's analysis of the density", "program": "our DFT code", "known_error": "In our tests on over 100 crystals, our DFT code's and VASP's mean charges of an element differed by 0.01 e in the median, and by about 0.3 e at most, in perchlorates, where our DFT code's match a calculation with all the electrons."}, "notes": ["Sites are numbered by element in the order of the structure's list, and are given only where an element's atoms differ by 0.05 e or more.", "A Bader charge is not an oxidation state: in a salt it's usually smaller, and in an alloy it also counts how the atoms share the space.", "Our own script averages the atoms' charges, and gives any maximum of the density on a bond between two like atoms of a non-metal or metalloid to those atoms.", "The values leave out spin–orbit coupling.", "The remaining notes are on the crystal's structure and ground state.", "A partly filled 5f shell has several states in r²SCAN, and a calculation can end in one that is up to 0.1 eV per atom above the lowest, with another gap and another ranking of the magnetic orders. An order of the 5f electrons can distort a crystal far more here than it really does: in our tests it strained a cubic one by 3.5%.", "The ground state's moments on neptunium are the spins alone, without the orbital moments that spin–orbit coupling brings. The real moments on neptunium, and their order, may be quite different, or they may vanish.", "r²SCAN puts the filled 5f levels of neptunium too high and the empty ones too low, so the real gap may be much wider than r²SCAN's.", "With spin–orbit coupling a gap in r²SCAN is usually too narrow, so it needn't be nearer the real one than the gap without.", "r²SCAN can choose the wrong magnetic order, or give one to a crystal that really has none."], "caution": "The crystal's structure or ground state is in some doubt; see the notes after the results.", "structure": {"cell": {"a": 5.848, "b": 6.82, "c": 9.009, "alpha": 77.61, "beta": 78.4, "gamma": 72.49}, "sites": [["Na", "2i", 0.2402, 0.4214, 0.078], ["Na", "2i", 0.2498, 0.7432, 0.7543], ["Na", "2i", 0.2558, 0.0849, 0.4143], ["Np", "2i", 0.2468, 0.5854, 0.4152], ["Np", "2i", 0.2539, 0.9198, 0.0811], ["Nb", "2i", 0.2533, 0.2398, 0.739], ["N", "2i", 0.0029, 0.1202, 0.6848], ["N", "2i", 0.0251, 0.5282, 0.6587], ["N", "2i", 0.0318, 0.2019, 0.9826], ["N", "2i", 0.47, 0.2788, 0.5324], ["N", "2i", 0.479, 0.6381, 0.1783], ["N", "2i", 0.4789, 0.9545, 0.85]], "relaxed_in": "r²SCAN", "starting_structure": "a calculated one from the Alexandria database"}, "values": {"mean_charges_e": {"Na": 0.85, "Np": 2.21, "Nb": 2.35, "N": -1.55}, "charges_of_unlike_sites_e": {"Np1": 2.17, "Np2": 2.25, "N1": -1.56, "N2": -1.58, "N3": -1.51, "N4": -1.57, "N5": -1.53, "N6": -1.55}, "mean_basin_volumes_Å3": {"Na": 8.6, "Np": 16.1, "Nb": 10.8, "N": 16.1}}, "ground_state": {"method": "r²SCAN", "program": "our DFT code", "energy_above_hull_meV_per_atom": 9, "magnetic_order": "antiferromagnetic"}, "notes_on_the_results": {"notes": ["The remaining notes are on the crystal's structure and ground state.", "The crystal's relaxation began in space group C2/m with 12 atoms in the primitive cell, and didn't keep that symmetry.", "Against the structure on which the magnetic orders were first compared, the lowest one's relaxation strains the crystal by up to 1.8% and shifts atoms by up to 0.13 Å.", "The ground state's band edges weren't searched for again with spin–orbit coupling, so its gap with that may be too wide."]}, "run_times": {"this_property": ["Our DFT code, r²SCAN single point with Bader charges, with its SCF unconverged (48 atoms, 192 k-points, spin-polarised): 80 min on 16 vCPUs (Intel Xeon).", "Our DFT code, r²SCAN single point with Bader charges (48 atoms, 192 k-points, spin-polarised): 1.7 h on 32 vCPUs (Intel Xeon).", "Together these used 75 vCPU-hours."]}}